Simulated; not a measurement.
{"formula": "Pr3SbO7", "space_group": "Cmcm", "property": "electronic permittivity and Born charges", "method": {"name": "HSE06 perturbation theory, with the ions held, on the structure from r²SCAN", "program": "our DFT code", "known_error": "In our tests of HSE06 on 19 crystals without moments, the electronic permittivity was typically 2% from the measured one, and at worst 35% too low, but no tested crystal had 4f in the core."}, "notes": ["The indices and the reflectance, at normal incidence, hold well below the gap and above the vibrations, and the polarisability is by Clausius and Mossotti's relation. A single permittivity is a mean over directions, and the single index and the reflectance follow from the mean electronic permittivity. The principal indices are listed lowest first, and the birefringence is their spread.", "Tensors have x along a and y in the plane of a and b, and a Born tensor is that of the atom at its site's listed position, with a row for each direction of the field. An element's sites are numbered in the structure's order.", "The values leave out spin–orbit coupling.", "The remaining notes are on the crystal's structure and ground state.", "Pr is calculated as trivalent, with its 4f electrons held in the core, so their moment and levels are left out. Its PAW file is pslibrary's, regenerated with an added f projector that was set by agreement with VASP.", "Pr's filled 4f level can really lie above the anions' bands, and narrow the gap greatly.", "The gap in r²SCAN is usually too narrow, unless a real 4f level lies inside it.", "The ground state's values with spin–orbit coupling are our DFT code's without it, plus the changes that VASP finds in r²SCAN, since our DFT code can't add it with our PAW files that hold 4f electrons in the core."], "caution": "Some of these results are doubtful; see the notes after them.", "structure": {"cell": {"a": 11.05, "b": 7.595, "c": 7.716}, "sites": [["Pr", "4a", 0, 0, 0], ["Pr", "8g", 0.226, 0.2959, 0.25], ["Sb", "4b", 0, 0.5, 0], ["O", "4c", 0, 0.4221, 0.25], ["O", "8g", 0.1314, 0.0219, 0.25], ["O", "16h", 0.125, 0.3158, 0.5346]], "relaxed_in": "r²SCAN", "starting_structure": "a calculated one from the Materials Project"}, "values": {"electronic_permittivity": 3.95, "refractive_index": 1.99, "principal_refractive_indices": [1.971, 1.995, 1.997], "birefringence": 0.026, "reflectance_below_the_gap": 0.109, "electronic_polarisability_Å3_per_formula_unit": 19.2, "electronic_permittivity_tensor": [[3.98, 0, 0], [0, 3.88, 0], [0, 0, 3.99]], "born_charges_e": [{"site": "Pr1", "mean": 4.12, "tensor": [[3.89, 0, 0], [0, 3.79, 0.13], [0, 0.23, 4.67]]}, {"site": "Pr2", "mean": 4.02, "tensor": [[4.32, 0.39, 0], [0.3, 3.88, 0], [0, 0, 3.87]]}, {"site": "Sb", "mean": 4.87, "tensor": [[4.67, 0, 0], [0, 4.9, -0.07], [0, -0.64, 5.03]]}, {"site": "O1", "mean": -2.35, "tensor": [[-2.08, 0, 0], [0, -1.59, 0], [0, 0, -3.37]]}, {"site": "O2", "mean": -2.75, "tensor": [[-2.78, -0.06, 0], [0.1, -2.88, 0], [0, 0, -2.59]]}, {"site": "O3", "mean": -2.3, "tensor": [[-2.39, 0.46, -0.14], [0.45, -2.28, 0.08], [-0.19, 0.1, -2.22]]}]}, "ground_state": {"method": "r²SCAN", "program": "our DFT code", "energy_above_hull_meV_per_atom": 0, "magnetic_order_without_4f_moments": "none"}, "notes_on_the_results": {"notes": ["The field's k-mesh was a little too coarse. So HSE06's response is corrected by two thirds of the change that r²SCAN shows from that mesh to a converged one, since HSE06's electronic permittivity changed by about that share in our tests. Uncorrected, the mean electronic permittivity is 3.90.", "The structure's stability wasn't tested in HSE06. In r²SCAN a vibration at Γ is imaginary, at 25i cm⁻¹."]}, "run_times": {"this_property": ["Our DFT code, HSE06 single point (22 atoms, 8 k-points): 26 s on 16 vCPUs (AMD EPYC).", "Our DFT code, HSE06 DFPT permittivity and Born charges with their ground state (22 atoms, 8 k-points): 7.0 min on 16 vCPUs (Intel Xeon).", "Our DFT code, r²SCAN DFPT permittivity and Born charges with their ground state (22 atoms, 8 k-points): 3.1 min on 4 vCPUs (Intel Xeon).", "Our DFT code, r²SCAN DFPT permittivity and Born charges with their ground state (22 atoms, 36 k-points, 192-point k-mesh for the field's response in a reduced basis): 4.2 min on 16 vCPUs (AMD EPYC).", "Together these used 3.3 vCPU-hours."]}}